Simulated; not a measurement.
{"formula": "Sc3Ti", "space_group": "P6_3/mmc", "property": "magnetic moments under pressure", "method": {"name": "r²SCAN, from cells of slightly less and more volume with the shape and atoms relaxed, at 0 K", "program": "dft", "known_error": "In our tests of r²SCAN on three strongly magnetic metals, the net moment's fall with pressure was within 12% of the measured one in two of them, but three times too small in YFe₂, and in 29 crystals whose d ln m/d ln V was 1 or more, another meta-GGA found no magnetic order in half, and typically differed by a factor of two in the rest."}, "notes": ["The remaining notes are on the crystal's structure and ground state.", "r²SCAN can give a metal moments that are too large, or that the real one lacks, and can choose the wrong order."], "values": {"log_moment_slope_with_log_volume": 1.75, "hydrostatic_bulk_modulus_GPa": 61.5}, "structure": {"cell": {"a": 6.456, "c": 5.087}, "sites": [["Sc", "6h", 0.8292, 0.6584, 0.25], ["Ti", "2c", "1/3", "2/3", 0.25]], "relaxed_in": "r²SCAN", "starting_structure": "a calculated one from the Open Quantum Materials Database"}, "ground_state": {"method": "r²SCAN", "program": "dft", "energy_above_hull_meV_per_atom": 80, "magnetic_order": "antiferromagnetic"}, "notes_on_the_results": {"notes": ["With 2% less and more volume (steps of 0.02 in ln V), and the shape and atoms relaxed, in the same magnetic order, the pressure changes by +1.27 and −1.19 GPa, which is a bulk modulus of 61.5 GPa. Each 1% of volume changes a by 0.29% and c by 0.41%.", "The integral of the spin density's size, which is 0.66 μB per atom, changes by −3.57% when squeezed and by +3.45% when stretched, so d ln m/d ln V is 1.75."]}, "run_times": {"this_property": ["r²SCAN relaxation in a fixed cell, 7 runs (8 atoms, 640 k-points, spin-polarised): from 14 s (1 step) to 51 s (3 steps) on 16 vCPUs, summing to 3.6 min."]}}